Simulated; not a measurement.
{"formula": "CoZn8", "space_group": "I4/mmm", "property": "magnetic ground state among collinear orders", "method": {"name": "r²SCAN", "program": "dft", "known_error": "On metals of V to Ni other than oxides and halides in our tests, it told rightly whether a magnet has a net moment or is an antiferromagnet in 82 of 96, made strong magnets' net moments 14% too large on average, and gave moments to 13 of 22 that have no magnetic order. Its competing phases and elements may have used any of our builds. Put on one zero, their energies agreed within 0.13 meV per atom in nine of ten, but about one magnetic run in fifty ended in another state."}, "notes": ["The moments are spins alone, and a site's is that within a sphere whose radius is about 0.4 of its atom's shortest bond.", "r²SCAN puts the magnetic metals Cr, Fe and Co too low in energy beside many of their compounds, so one that has been made can seem unstable, most of all where that element is among its competing phases.", "Plain r²SCAN's moments in the antiferromagnetic metals that we tested were about right where the measured ones are large, but 1 to 2 μB too high where those are about 2 μB or less. Plain r²SCAN also gives moments, small or large, to many metals that have no magnetic order."], "caution": "Some of these results are doubtful; see the notes after them.", "structure": {"cell": {"a": 8.25, "c": 3.548}, "sites": [["Co", "2a", 0, 0, 0], ["Zn", "8h", 0.3381, 0.3381, 0], ["Zn", "8i", 0.331, 0, 0]], "relaxed_in": "r²SCAN", "starting_structure": "a calculated one from the Alexandria database"}, "values": {"magnetic_order": "antiferromagnetic", "kind_of_order_is_decided_in_this_method": true, "net_moment_μB_per_formula_unit": 0.0, "site_moments_μB": {"Co": [1.28, -1.28]}, "list_of_orders": [{"order": "the ground state's order (spins opposed in none of the Co–Co pairs at 3.55 Å and half at 6.10 Å)", "energy_meV_per_magnetic_atom": -44}, {"order": "spins opposed in none of the Co–Co pairs at 3.55 Å and all at 6.10 Å", "energy_meV_per_magnetic_atom": -1.7}, {"order": "parallel spins", "energy_meV_per_magnetic_atom": 0}, {"order": "spins opposed in all of the Co–Co pairs at 3.55 Å and half at 6.10 Å (0.8 μB on Co)", "energy_meV_per_magnetic_atom": 21}]}, "ground_state": {"method": "r²SCAN", "program": "dft", "energy_above_hull_meV_per_atom": 79}, "notes_on_the_results": {"notes": ["By their coarse meshes of k-points, the list's energies can be several meV off.", "Spins are parallel out to 3.55 Å, and opposed in half of the Co–Co pairs at 6.10 Å and in none at 7.10 Å. The spins form alternating (110) layers, 5.8 Å apart.", "This is the lowest state found from ten collinear starts. The list's distances and energies, per Co, are from rougher runs with fewer k-points, on one structure close to the final one. With the two compared states relaxed and with the full k-points, this state lies 42 meV per Co below parallel spins."]}}